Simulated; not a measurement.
{"material": "amorphous SiO₂/largely crystalline HfO₂ with an oxide layer of 75% Sr and 25% Mo", "family": "dipole layers between amorphous silica and largely crystalline hafnia", "design": {"dopant": "Sr", "codopant": "Mo", "share": 25}, "added_cations_1e14_per_cm2": {"Mo": 1.81, "Sr": 5.44}, "method": "Learned potentials made this structure. NEP89 quenched the two films, and PET-MAD relaxed them, and then, with every mass set to 25 u, melted the middle of the stack at 5000 K, held it at 3200 K for 4.5 ps, cooled it to 1400 K in 9 ps and then to 100 K, and relaxed it. r²SCAN at 500 eV (PAW, Γ point, dipole correction) then relaxed it for up to 12 steps, towards 0.12 eV/Å. Atoms tagged 0 stayed where the potentials put them, and those tagged 2 moved as one body. The undoped stacks' and crystalline oxides' values were calculated beforehand in the DFT code, with the same PAW files. A threshold shift is the vacuum step of a blank, which is the same stack with a layer of HfO₂, less this stack's.", "check_against_measurements": "This method missed its check: for six elements, differences between mean shifts were 0.32 V off, where 0.25 was allowed and predicting no change gives 0.44. That supports a large change's direction, and not its size. The other quantities are unchecked. No measured shift was compared for Mo. Measured with Sr alone, in other stacks: the most negative of five caps of unknown dose (Kirsch et al., Applied Physics Letters, 2008), whose shifts were 0.25 to 0.6 V in size (Sivasubramani et al., VLSI Symposium 2007).", "limits": "There is no silicon channel, gate metal or fixed charge, and the layer was put at the interface by hand. The potentials have no explicit long-range electrostatics. PET-MAD's energies favour large dipoles more than r²SCAN's do, so it probably exaggerates differences between layers. The slab's free faces can set its gap. The melt's height is fixed by an assumed volume for each oxide, which the added thickness mostly repeats.", "note": "This is one small glass. Its step scatters from glass to glass by 0.6 to 1.2 V, depending on the layer, so only the mean of many is a prediction. A state's shares are as the DFT code divides it among the atoms, and another division would give other shares.", "zero_of_the_shifts": "The blank only adds HfO₂ to HfO₂, which should shift nothing, yet its vacuum step lies 0.26 ± 0.05 V from that of the stack with no layer, for an unknown cause. So the zero of these shifts is unsure by about that much, and those from the blank were mostly more negative than the measured ones.", "threshold_shift_of_all_cells_V": {"mean": -0.851, "standard_error": 0.081, "cells": 127, "mean_from_the_stack_with_no_layer": -0.588}, "r2SCAN": {"vacuum_step_hafnia_less_silica_eV": -0.943, "slab_gap_eV": 2.879, "highest_filled_state_shares": {"Si": 0.0, "O": 0.93, "Hf": 0.05, "Sr": 0.01, "Mo": 0.0}, "lowest_empty_state_shares": {"Si": 0.01, "O": 0.38, "Hf": 0.02, "Sr": 0.01, "Mo": 0.58}, "threshold_shift_V": -0.662, "largest_force_left_eV_per_angstrom": 0.08, "dopants": {"Mo": {"effective_coordination_number": 3.94, "oxygen_bond_angstrom": 1.791, "share_of_its_oxygens_on_Si": 0.22, "share_of_its_oxygens_on_Hf": 0.33}, "Sr": {"effective_coordination_number": 5.16, "oxygen_bond_angstrom": 2.538, "share_of_its_oxygens_on_Si": 0.62, "share_of_its_oxygens_on_Hf": 0.38}}, "Si_O_Si_bridges": 41, "oxygens_on_one_Si": 14, "O_O_bonds": 0}, "structure_from_the_learned_potentials": {"cell_angstrom": [10.5, 10.5, 30.0], "elements": "Si Si O O Si O O Si O Si Si Si O O O O Si Si O O O O Si O O O O O Si O Si O O O O O Si O Si O Si O O O O O O O O O Si O Si Si Si Si O Si O O O O O Si Si O O O O O O Si O Hf O Hf O O O O O O O O O Hf O Hf Hf O O O O O O Hf Hf O Hf Hf O O O O O O Hf Hf O Hf Hf Hf O O Hf O Hf O O Hf O Hf O O Hf Hf O Hf O O O O O O Hf O O O O Hf O Hf O O Sr Sr O O O Sr O O O Mo Mo O O O Sr Sr Sr O O O", "tags": "01100001000110100010110101011010010101101011100000010111000111101101010122212111112121121221121211112112222111212221222222221211222111221122111111111111111111111111", "positions_angstrom": [[4.136, 7.156, 6.531], [7.551, 8.337, 13.386], [7.124, 2.826, 14.589], [8.192, 3.64, 8.85], [0.783, 10.255, 6.183], [3.46, 0.611, 9.215], [5.888, 6.121, 8.75], [6.294, 3.075, 12.023], [10.328, 5.417, 8.128], [1.398, 2.364, 6.677], [1.23, 7.497, 6.102], [3.852, 6.578, 11.821], [6.342, 9.392, 13.328], [1.045, 3.868, 6.253], [3.806, 5.152, 11.067], [9.166, 0.664, 9.048], [3.33, 0.616, 7.608], [4.938, 7.411, 9.147], [6.242, 4.567, 12.683], [4.761, 0.127, 7.069], [2.464, 8.542, 18.43], [0.872, 1.554, 15.028], [5.347, 4.935, 7.728], [7.624, 1.872, 18.91], [4.253, 4.158, 8.637], [8.726, 8.787, 14.395], [7.31, 9.97, 7.284], [1.216, 6.254, 10.092], [9.03, 6.935, 11.114], [4.71, 5.647, 6.412], [8.683, 3.791, 10.386], [0.608, 2.029, 8.058], [0.932, 1.259, 5.548], [1.027, 0.831, 10.323], [3.703, 7.352, 8.09], [5.403, 3.122, 10.634], [5.804, 9.42, 7.353], [2.762, 2.832, 10.424], [1.846, 1.962, 16.252], [8.168, 1.87, 6.903], [10.42, 1.636, 9.466], [9.794, 10.191, 6.78], [7.911, 7.901, 11.782], [7.804, 2.928, 11.427], [4.571, 7.582, 10.717], [0.265, 6.257, 5.659], [1.03, 7.616, 7.732], [5.348, 8.243, 6.284], [2.071, 10.156, 7.202], [5.714, 8.797, 8.856], [7.937, 3.423, 7.276], [10.086, 2.952, 10.345], [8.584, 0.428, 7.527], [2.606, 1.185, 10.493], [4.033, 3.824, 10.19], [1.144, 6.134, 11.76], [6.418, 3.913, 7.099], [10.377, 4.962, 6.566], [2.784, 7.264, 5.674], [1.263, 4.718, 12.426], [10.284, 6.97, 12.134], [8.677, 5.35, 10.839], [5.553, 7.475, 17.281], [0.256, 6.779, 8.897], [8.17, 1.258, 17.439], [7.082, 6.862, 14.01], [2.973, 2.084, 6.978], [9.484, 7.505, 9.622], [0.846, 8.879, 5.332], [1.487, 3.297, 17.209], [8.918, 4.305, 6.321], [5.949, 5.726, 13.775], [3.64, 0.275, 24.604], [10.259, 7.272, 23.14], [6.126, 2.023, 22.84], [8.68, 5.552, 20.536], [6.123, 5.522, 22.847], [4.72, 7.286, 20.946], [7.245, 5.603, 18.975], [1.748, 0.68, 17.304], [4.715, 5.466, 19.067], [0.037, 7.673, 17.056], [0.874, 9.021, 22.848], [10.05, 3.845, 20.973], [0.872, 5.523, 22.854], [0.703, 7.231, 18.814], [2.292, 0.339, 20.159], [2.346, 2.023, 24.232], [6.172, 0.201, 19.264], [8.888, 3.771, 24.609], [8.849, 2.028, 22.645], [7.502, 0.233, 20.752], [8.383, 5.194, 15.797], [3.602, 2.03, 22.648], [7.477, 7.265, 20.886], [10.259, 3.772, 23.137], [3.566, 1.957, 20.573], [2.05, 5.586, 18.763], [0.756, 3.946, 18.987], [8.831, 2.042, 20.595], [6.124, 9.022, 22.845], [10.32, 9.027, 19.304], [5.69, 5.036, 15.208], [3.6, 9.02, 22.652], [3.637, 3.772, 24.607], [8.846, 5.522, 22.652], [2.345, 5.521, 24.237], [3.322, 8.995, 20.477], [3.994, 9.639, 16.106], [8.711, 8.975, 20.567], [2.345, 9.021, 24.235], [0.602, 0.309, 18.9], [8.888, 0.275, 24.599], [8.886, 7.272, 24.61], [7.594, 9.021, 24.233], [9.959, 5.501, 18.898], [10.262, 0.273, 23.132], [6.447, 3.771, 24.658], [3.597, 5.522, 22.65], [7.596, 2.023, 24.229], [3.636, 7.272, 24.605], [5.012, 0.273, 23.134], [6.449, 0.274, 24.658], [1.197, 3.771, 24.664], [3.276, 5.554, 20.475], [7.594, 5.521, 24.235], [8.546, 2.662, 16.722], [6.064, 3.842, 19.351], [1.199, 0.273, 24.658], [1.196, 7.274, 24.668], [6.446, 7.273, 24.661], [4.958, 1.978, 19.136], [4.752, 0.208, 21.008], [10.023, 0.335, 20.991], [5.008, 3.772, 23.133], [8.848, 9.018, 22.65], [4.737, 3.777, 21.009], [2.207, 7.32, 20.646], [0.874, 2.024, 22.845], [5.009, 7.27, 23.134], [7.525, 3.724, 20.712], [6.088, 7.25, 19.397], [9.982, 7.182, 20.94], [2.3, 3.558, 20.269], [5.41, 10.273, 11.363], [2.043, 2.656, 13.212], [6.034, 3.631, 17.303], [9.43, 0.256, 17.467], [6.773, 0.472, 17.114], [0.206, 9.678, 15.486], [2.396, 7.127, 12.184], [4.659, 6.529, 13.2], [10.314, 2.128, 19.135], [7.286, 3.865, 15.949], [3.895, 8.277, 17.153], [5.725, 1.782, 12.741], [7.36, 8.88, 18.956], [3.08, 7.04, 16.264], [8.151, 7.515, 16.482], [3.717, 4.637, 16.711], [5.495, 0.807, 14.929], [3.285, 2.375, 15.574], [3.172, 0.658, 11.861], [4.784, 9.102, 19.025]]}, "structure_after_r2SCAN": {"cell_angstrom": [10.5, 10.5, 30.0], "elements": "Si Si O O Si O O Si O Si Si Si O O O O Si Si O O O O Si O O O O O Si O Si O O O O O Si O Si O Si O O O O O O O O O Si O Si Si Si Si O Si O O O O O Si Si O O O O O O Si O Hf O Hf O O O O O O O O O Hf O Hf Hf O O O O O O Hf Hf O Hf Hf O O O O O O Hf Hf O Hf Hf Hf O O Hf O Hf O O Hf O Hf O O Hf Hf O Hf O O O O O O Hf O O O O Hf O Hf O O Sr Sr O O O Sr O O O Mo Mo O O O Sr Sr Sr O O O", "tags": "01100001000110100010110101011010010101101011100000010111000111101101010122212111112121121221121211112112222111212221222222221211222111221122111111111111111111111111", "positions_angstrom": [[4.136, 7.156, 6.531], [7.596, 8.202, 13.374], [7.386, 2.626, 14.322], [8.192, 3.64, 8.85], [0.783, 10.255, 6.183], [3.46, 0.611, 9.215], [5.888, 6.121, 8.75], [6.327, 2.943, 11.961], [10.328, 5.417, 8.128], [1.398, 2.364, 6.677], [1.23, 7.497, 6.102], [3.917, 6.485, 11.843], [6.384, 9.248, 13.329], [1.045, 3.868, 6.253], [3.85, 5.072, 11.078], [9.166, 0.664, 9.048], [3.33, 0.616, 7.608], [4.938, 7.411, 9.147], [6.281, 4.451, 12.58], [4.761, 0.127, 7.069], [2.821, 8.104, 18.273], [1.11, 1.251, 14.899], [5.347, 4.935, 7.728], [7.964, 1.475, 18.737], [4.253, 4.158, 8.637], [8.816, 8.624, 14.335], [7.31, 9.97, 7.284], [1.246, 6.26, 10.072], [9.066, 6.874, 11.113], [4.71, 5.647, 6.412], [8.708, 3.744, 10.377], [0.608, 2.029, 8.058], [0.932, 1.259, 5.548], [1.026, 0.785, 10.31], [3.703, 7.352, 8.09], [5.415, 3.015, 10.578], [5.804, 9.42, 7.353], [2.772, 2.784, 10.438], [2.116, 1.575, 16.117], [8.168, 1.87, 6.903], [10.434, 1.615, 9.462], [9.794, 10.191, 6.78], [7.927, 7.81, 11.767], [7.832, 2.816, 11.359], [4.606, 7.519, 10.732], [0.265, 6.257, 5.659], [1.03, 7.616, 7.732], [5.348, 8.243, 6.284], [2.071, 10.156, 7.202], [5.714, 8.797, 8.856], [7.937, 3.423, 7.276], [10.124, 2.939, 10.33], [8.584, 0.428, 7.527], [2.603, 1.139, 10.498], [4.056, 3.757, 10.18], [1.19, 6.092, 11.735], [6.418, 3.913, 7.099], [10.377, 4.962, 6.566], [2.784, 7.264, 5.674], [1.295, 4.671, 12.386], [10.331, 6.926, 12.118], [8.713, 5.29, 10.857], [5.901, 7.051, 17.14], [0.256, 6.779, 8.897], [8.466, 0.855, 17.259], [7.17, 6.7, 13.972], [2.973, 2.084, 6.978], [9.485, 7.478, 9.629], [0.846, 8.879, 5.332], [1.777, 2.874, 17.103], [8.918, 4.305, 6.321], [6.045, 5.552, 13.741], [4.008, -0.187, 24.441], [10.628, 6.811, 22.978], [6.494, 1.562, 22.678], [9.036, 5.103, 20.373], [6.492, 5.061, 22.685], [5.081, 6.831, 20.784], [7.597, 5.134, 18.818], [2.046, 0.248, 17.103], [5.07, 5.002, 18.917], [0.383, 7.278, 16.86], [1.243, 8.56, 22.685], [10.424, 3.401, 20.808], [1.241, 5.062, 22.691], [1.054, 6.797, 18.592], [2.657, -0.102, 19.963], [2.715, 1.562, 24.07], [6.522, -0.26, 19.095], [9.257, 3.31, 24.446], [9.218, 1.567, 22.482], [7.871, -0.199, 20.566], [8.626, 4.894, 15.652], [3.971, 1.568, 22.486], [7.832, 6.809, 20.722], [10.628, 3.311, 22.974], [3.929, 1.5, 20.414], [2.401, 5.141, 18.62], [1.1, 3.512, 18.894], [9.183, 1.583, 20.429], [6.493, 8.56, 22.682], [10.666, 8.573, 19.13], [5.906, 4.745, 15.126], [3.969, 8.559, 22.489], [4.006, 3.311, 24.444], [9.215, 5.06, 22.489], [2.714, 5.06, 24.074], [3.675, 8.546, 20.321], [4.333, 9.228, 15.954], [9.074, 8.518, 20.406], [2.714, 8.56, 24.073], [0.947, -0.142, 18.732], [9.257, -0.186, 24.436], [9.255, 6.811, 24.448], [7.963, 8.56, 24.07], [10.31, 5.07, 18.737], [10.631, -0.188, 22.969], [6.816, 3.31, 24.495], [3.966, 5.06, 22.488], [7.965, 1.562, 24.066], [4.005, 6.81, 24.442], [5.381, -0.188, 22.971], [6.818, -0.187, 24.495], [1.566, 3.31, 24.501], [3.638, 5.113, 20.327], [7.963, 5.06, 24.072], [8.772, 2.232, 16.462], [6.431, 3.369, 19.187], [1.568, -0.188, 24.496], [1.565, 6.813, 24.505], [6.815, 6.812, 24.498], [5.3, 1.517, 18.961], [5.117, -0.241, 20.847], [10.387, -0.128, 20.824], [5.377, 3.311, 22.97], [9.217, 8.557, 22.487], [5.126, 3.304, 20.846], [2.574, 6.873, 20.497], [1.243, 1.563, 22.682], [5.378, 6.809, 22.972], [7.897, 3.27, 20.556], [6.442, 6.782, 19.239], [10.337, 6.737, 20.788], [2.678, 3.113, 20.129], [5.386, 10.154, 11.398], [2.101, 2.604, 13.177], [6.324, 3.192, 17.114], [9.734, -0.139, 17.308], [7.075, 0.039, 16.979], [0.446, 9.388, 15.259], [2.461, 7.054, 12.188], [4.732, 6.377, 13.217], [10.672, 1.674, 18.992], [7.562, 3.538, 15.763], [4.245, 7.859, 16.992], [5.742, 1.661, 12.683], [7.72, 8.421, 18.799], [3.433, 6.621, 16.098], [8.448, 7.23, 16.364], [3.996, 4.234, 16.644], [5.659, 0.616, 14.915], [3.548, 2.014, 15.454], [3.148, 0.574, 11.857], [5.136, 8.653, 18.869]]}, "run_times": ["melt and quench of 2 cells with the learned potential PET-MAD, 64 runs (164 atoms): 2,013 to 4,847 s each on 4 vCPUs (AMD EPYC, Intel Xeon).", "r²SCAN relaxation, 128 runs (164 atoms): 104 to 1,006 s each on 16 vCPUs (AMD EPYC, Intel Xeon).", "HSE06 single point, 4 runs (164 atoms): 482 to 941 s each on 16 vCPUs (AMD EPYC, Intel Xeon)."]}